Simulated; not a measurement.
{"formula": "Ni5Al2Ge", "space_group": "I4/mmm", "property": "orbital make-up of the electronic states", "method": {"name": "r²SCAN, with Löwdin's projections of the states", "program": "our DFT code", "known_error": "In our tests on 61 crystals, our DFT code and VASP agreed within 0.05 eV on a centre and 1 point on a share nine times in ten, but another choice of orbitals often changes a share by 10 to 60% of itself, and typically moves a centre by 0.1 eV, or by 0.3 for an early metal's d and 0.7 for a metal's p."}, "notes": ["Our DFT code projects the states on free atoms' orbitals, made orthogonal by Löwdin's method, and our own script averages over energy, so counts and shares are approximate.", "A shell's centre is the mean energy of the middle 80% of its filled states, over all its element's atoms, and its marks are the means around their 10% and 90% points. Its count includes its share of the bonds, so a formally empty shell has one too.", "Energies are from the Fermi level, and states are counted down to −12 eV, or −17 for Al 3p, Ge 4s and Ge 4p. A shell may have gaps between its marks, so its centre is a mean and needn't be a level. Weight in a distant band can pull a mark far out, and the centre too.", "Densities of states are of both spins, and are converged to about 5%, except beside narrow peaks and in dips. Those at the Fermi level are averaged over about 0.1 eV, so beside a steep edge they take in its tail.", "The rest of the states lies in shells that aren't named, such as most elements' outer s, or in no orbital, as between the atoms. Most metals' empty p shells aren't projected on, so their neighbours' counts and shares take in part of that weight."], "values": {"filled_shells": {"Ni 3d": {"electrons_per_atom": 8.9, "centre_eV": -2.17, "lower_mark_eV": -4.0, "upper_mark_eV": -0.7}, "Al 3p": {"electrons_per_atom": 2.5, "centre_eV": -4.7, "lower_mark_eV": -8.8, "upper_mark_eV": -1.4}, "Ge 4s": {"electrons_per_atom": 1.5, "centre_eV": -9.81, "lower_mark_eV": -11.6, "upper_mark_eV": -3.9}, "Ge 4p": {"electrons_per_atom": 3.1, "centre_eV": -4.82, "lower_mark_eV": -7.1, "upper_mark_eV": -2.0}}, "states_at_the_fermi_level_per_eV_per_atom": 0.49, "mean_states_per_eV_per_atom_in_ranges_from_the_fermi_level": {"−1.5 to 0 eV": 1.14, "−0.3 to 0 eV": 0.4, "0 to 0.3 eV": 0.52, "0 to 1.5 eV": 0.37}, "shares_at_the_fermi_level_percent": {"Ni 3d": 71, "Al 3p": 12, "Ge 4p": 7, "Ge 4s": 1, "the rest": 8}, "states_at_the_fermi_level_per_eV_per_atom_of_its_element": {"Ni 3d": 0.56, "Al 3p": 0.23, "Ge 4s": 0.038, "Ge 4p": 0.28}}, "structure": {"cell": {"a": 3.708, "c": 13.306}, "sites": [["Ni", "2a", 0, 0, 0], ["Ni", "8g", 0, 0.5, 0.1262], ["Al", "4e", 0, 0, 0.2462], ["Ge", "2b", 0, 0, 0.5]], "relaxed_in": "r²SCAN", "starting_structure": "a calculated one from the Alexandria database"}, "ground_state": {"method": "r²SCAN", "program": "our DFT code", "energy_above_hull_meV_per_atom": 61, "magnetic_order": "none"}, "notes_on_the_results": {"notes": ["Within 1.5 eV of the Fermi level the density of states, per eV and atom and averaged over about 0.1 eV, is highest (2.05) at the lower end of that range. Within 1.5 eV of the Fermi level it is lowest (0.27) at +1.30 eV."]}, "run_times": {"this_property": ["Our DFT code, r²SCAN single point with density of states (8 atoms, 10×10×10 k-mesh, 18×18×18 k-mesh for the density of states): 19 s on 16 vCPUs (AMD EPYC)."]}}